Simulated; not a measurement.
{"what": "The passage of one Ir atom through monolayer 1H-MoS₂ with a 21.8° tilt boundary of pentagons and heptagons, with Mo–Mo bonds.", "series": ["Metals through monolayer 1H-MoS₂ with a 21.8° tilt boundary of pentagons and heptagons, with Mo–Mo bonds (the metal changes)", "Ir through openings in monolayer 1H-MoS₂ (the opening changes)"], "method": "Plane-wave PAW DFT in our DFT code, with a smooth cutoff about 570 eV, Gaussian smearing of 0.01 eV, a dipole correction and a search for lower electronic states at each minimum and top. Structures, and every value that names no other method, are from r²SCAN+rVV10 on Γ alone, at its own lattice constant. The values of HSE06+rVV10, rev-vdW-DF2, RPBE are single points at those structures, and not their own minima or saddles. HSE06's rVV10 has our DFT code's own fitted damping. RPBE has no dispersion. Each value under energies includes the change that r²SCAN+rVV10 gave on a Γ-centred 3×3 k-mesh. The periodic cell is neutral, with one guest, and the sheet free-standing, with no substrate, metal film or field. Energies are static, with no zero-point or thermal terms, and with collinear spin and no spin–orbit coupling.", "search": "The learned potential PET-MAD-S 1.6 proposed the structures: it dropped the atom on up to ten spots of each face (or of one, where they're alike) and put it at 16 random places in the sheet, all within 2.6 Å of the defect's middle, and relaxed 13 ways through, of which 1 had its minima relaxed in DFT. The minima and tops given here were then relaxed in r²SCAN+rVV10, with every atom free and the cell fixed, the tops by a climbing elastic band. The atom was also dropped into the widest channel in r²SCAN+rVV10 itself. The path is the lowest over all those hops, which may be joined through copies by symmetry. Hops that looked far lower than the highest weren't climbed. No path was tried on which the atom stays behind in place of one of the sheet's, so a lower route may exist.", "lab_check": "The barriers are unchecked, as we found no measured one for a metal's passage through a known opening. Against related measurements, mostly on supported sheets or bulk crystals, r²SCAN+rVV10 missed two of our marks. Taking a top under the free atom's energy plus 0.3 eV as passable, it gave 4 of 5 reported outcomes (3 of them inferred with DFT's help), but not the only one that was blocked, Au at bilayer silica. For K on graphene it gave a binding 46% (0.46 eV) stronger, and a height just over 7% lower, than those on graphite, against marks of 25% and 7%. It met our marks on 6 bond lengths in graphene's holes (1.2% off on average; 4 are EXAFS fits of N-doped carbon powders) and on adatoms' sites and magnetism (5 of 6 right, but not Co's site).", "known_errors": "The search can miss a lower path or minimum. A second one, with other random starts and twice the effort, moved 5 of 58 random cases' barriers by over 0.1 eV: one down by 0.4 eV (53%), and four up by 8 to 14%. Another learned potential led DFT to a barrier over 0.1 eV lower in 2 of 27 (by 4 to 5%), and to such a deeper minimum in 1 of 28 (by 7% of its binding). Cells about twice as large moved 10 barriers by 0.05 eV on average (1.5% of their mean, but 45% of the smallest), and their binding energies by up to 7%, though the cases that depend most on the k-mesh weren't among them. In 4 cases VASP, on the same structures, differed by up to 0.02 eV in the barrier (at most 8%) and up to 0.13 eV in the binding energy (29% of that one).", "definitions": "A minimum counts if the guest has pulled none of the sheet's atoms from its place and lies within 3.4 Å of the defect's axis, or else only where no other was found. A landing is the lowest such one that an atom dropped from that side relaxed into, which can lie within the sheet, or at which the proposed paths stopped at over 2.1 Å from the middle on that side, if the way from there has the same top. A barrier is the path's top over that landing, so it leaves out the energy to get away again afterwards. The binding energy is the free atom's and the empty sheet's, less that of the deepest minimum that counts, which needn't lie on the path. A height is over the sheet's middle plane, as that lies about the atom. The solid metal is fcc Ir.", "empty_sheet": {"cell": "Mo40S80", "unstrained_lattice_constant_A": 3.172, "faces_are_alike": true, "widest_straight_channel_radius_to_the_nuclei_A": 2.07, "cell_moment_muB": {"r²SCAN+rVV10": 0.0, "HSE06+rVV10": 0.0, "rev-vdW-DF2": 0.0, "RPBE": 0.0}, "highest_filled_and_lowest_empty_level_from_the_upper_vacuum_eV": {"r²SCAN+rVV10": [-5.43, -5.31], "HSE06+rVV10": [-5.77, -5.17]}, "about": "The cell holds two opposed boundaries, 10.5 Å apart, and its sides were relaxed before the guest came. The second has the other element's like bonds, and the levels can be its."}, "free_atom_moment_muB": {"r²SCAN+rVV10": 3.0, "HSE06+rVV10": 3.0, "rev-vdW-DF2": 3.0, "RPBE": 3.0}, "outcome": "In r²SCAN+rVV10 the cell's moment is 3 μB at the upper landing and 1 at the top, so the barrier assumes that the spin changes freely on the way. In r²SCAN+rVV10 the opening holds the atom 3.2 eV more tightly than the perfect sheet does, so getting away costs more than passing.", "energies": {"barrier_from_above_eV": {"r²SCAN+rVV10": 1.11, "HSE06+rVV10": 0.99, "rev-vdW-DF2": 1.01, "RPBE": 1.1}, "binding_energy_eV": {"r²SCAN+rVV10": 6.42, "HSE06+rVV10": 6.59, "rev-vdW-DF2": 6.5, "RPBE": 5.2}, "top_over_the_free_atom_eV": {"r²SCAN+rVV10": -5.23, "HSE06+rVV10": -5.46, "rev-vdW-DF2": -5.41, "RPBE": -4.04}, "top_over_the_deepest_minimum_eV": {"r²SCAN+rVV10": 1.19, "HSE06+rVV10": 1.13, "rev-vdW-DF2": 1.1, "RPBE": 1.16}, "deepest_minimum_over_the_solid_metal_eV": {"r²SCAN+rVV10": 1.16}, "top_over_the_solid_metal_eV": {"r²SCAN+rVV10": 2.36}, "deepest_minimum_over_an_adatom_on_the_perfect_sheet_eV": {"r²SCAN+rVV10": -3.22, "HSE06+rVV10": -3.56, "rev-vdW-DF2": -3.05, "RPBE": -2.76}, "top_over_an_adatom_on_the_perfect_sheet_eV": {"r²SCAN+rVV10": -2.03, "HSE06+rVV10": -2.43, "rev-vdW-DF2": -1.95, "RPBE": -1.6}}, "agreement": {"barrier_from_above": "The 4 functionals span 0.12 eV (11% of r²SCAN+rVV10's value), and agree on the sign.", "binding_energy": "The 4 functionals span 1.39 eV (22% of r²SCAN+rVV10's value), and agree on the sign.", "top_over_the_free_atom": "The 4 functionals span 1.42 eV (27% of r²SCAN+rVV10's value), and agree on the sign."}, "rates": {"about": "log₁₀ of the passages a second of an atom at the upper landing, by Arrhenius's law with an assumed, and not calculated, attempt frequency of 10¹³ per second. It leaves out getting away on the far side, and the atom's leaving by easier ways.", "at_100_C": {"r²SCAN+rVV10": -2.0, "HSE06+rVV10": -0.4, "rev-vdW-DF2": -0.6, "RPBE": -1.9, "spread_in_decades": 1.6}, "at_400_C": {"r²SCAN+rVV10": 4.7, "HSE06+rVV10": 5.6, "rev-vdW-DF2": 5.4, "RPBE": 4.8, "spread_in_decades": 0.9}}, "landing_from_above": {"height_A": 1.26, "nearest_neighbours_A": {"S": [2.33, 2.38, 2.38], "Mo": [2.5, 2.5, 2.78, 2.78]}, "guest_hirshfeld_moment_muB": 0.52, "guest_bader_charge_e": -0.19, "largest_move_of_a_sheet_atom_A": 0.27, "cell_moment_muB": {"r²SCAN+rVV10": 3.0, "HSE06+rVV10": 1.0, "rev-vdW-DF2": 1.0, "RPBE": 1.0}, "about_the_moments": "On the finer k-mesh r²SCAN+rVV10 gives the cell 1.0 μB, so these moments, and the splitting of any levels, come partly from the coarser one.", "highest_filled_and_lowest_empty_level_from_the_upper_vacuum_eV": {"r²SCAN+rVV10": [-5.42, -5.24], "HSE06+rVV10": [-5.79, -5.09]}}, "deepest_minimum": {"height_A": 1.1, "nearest_neighbours_A": {"S": [2.35, 2.39, 2.39], "Mo": [2.46, 2.46, 2.71, 2.71]}, "guest_hirshfeld_moment_muB": 0.0, "guest_bader_charge_e": -0.23, "largest_move_of_a_sheet_atom_A": 0.31, "cell_moment_muB": {"r²SCAN+rVV10": 1.0, "HSE06+rVV10": 1.0, "rev-vdW-DF2": 1.0, "RPBE": 1.0}, "highest_filled_and_lowest_empty_level_from_the_upper_vacuum_eV": {"r²SCAN+rVV10": [-5.49, -5.23], "HSE06+rVV10": [-5.81, -5.1]}}, "top_of_the_path": {"height_A": -0.4, "nearest_neighbours_A": {"S": [2.28, 2.3], "Mo": [2.41, 2.51, 2.64, 2.68]}, "guest_hirshfeld_moment_muB": 0.0, "guest_bader_charge_e": -0.32, "sheet_bonds_opened": ["Mo–S from 2.46 to 3.08 Å", "Mo–S from 2.46 to 3.76 Å"], "largest_move_of_a_sheet_atom_A": 0.79, "cell_moment_muB": {"r²SCAN+rVV10": 1.0, "HSE06+rVV10": 1.0, "rev-vdW-DF2": 1.0, "RPBE": 1.0}, "highest_filled_and_lowest_empty_level_from_the_upper_vacuum_eV": {"r²SCAN+rVV10": [-5.56, -5.38], "HSE06+rVV10": [-5.9, -5.34]}, "energy_of_bending_the_sheet_alone_eV": 3.41}, "path": {"about": "From above to below, in r²SCAN+rVV10, without the finer mesh. Energies count from the landing from above, and the images' include the smearing's entropy.", "steps": [{"minimum_eV": 0.0, "height_A": 1.26, "nearest_neighbours_A": {"S": [2.33, 2.38, 2.38], "Mo": [2.5, 2.5, 2.78, 2.78]}}, {"hop": "climbed", "top_eV": 1.11, "images_height_A": [1.26, 0.64, 0.1, -0.4, -0.63, -1.1], "images_eV": [0.0, 0.57, 0.93, 1.11, 0.57, -0.07], "images_cell_moment_muB": [3.0, 1.0, 1.0, 1.0, 1.0, 1.0]}, {"minimum_eV": 0.0, "height_A": -1.26, "nearest_neighbours_A": {"S": [2.33, 2.38, 2.38], "Mo": [2.5, 2.5, 2.78, 2.78]}}], "crosses_this_far_from_the_axis_A": 0.6}, "structures": {"about": "Cartesian positions in Å, from r²SCAN+rVV10, of the guest and of 24 of the sheet's atoms about its way.", "cell": [[16.932, 0.0, 0.0], [0.0, 20.971, 0.0], [0.0, 0.0, 17.0]], "empty": ["Mo 1.95 1.17 0.00", "S 0.56 2.29 1.57", "S 0.56 2.29 -1.57", "S -2.35 -3.32 1.53", "S -2.35 -3.32 -1.53", "S -4.81 -1.44 1.61", "S -4.81 -1.44 -1.61", "Mo -1.20 -1.83 0.00", "S -4.81 1.44 -1.61", "Mo -1.20 1.83 0.00", "S -2.35 3.32 1.53", "S -2.35 3.32 -1.53", "Mo -3.78 0.00 0.00", "S -1.87 0.00 1.51", "S -1.87 0.00 -1.51", "Mo 1.17 4.10 0.00", "S 3.65 1.44 1.61", "S 3.65 1.44 -1.61", "Mo 1.17 -4.10 0.00", "Mo 1.95 -1.17 0.00", "S 0.56 -2.29 1.58", "S 0.56 -2.29 -1.57", "S 3.65 -1.44 1.61", "S 3.65 -1.44 -1.61"], "landing_from_above": ["Ir 0.24 0.00 1.37", "Mo 2.00 1.24 0.09", "S 0.51 2.33 1.74", "S 0.54 2.32 -1.46", "S -2.44 -3.41 1.61", "S -2.37 -3.35 -1.52", "S -4.88 -1.46 1.61", "S -4.81 -1.45 -1.61", "Mo -1.30 -1.95 0.13", "S -4.81 1.45 -1.61", "Mo -1.30 1.94 0.12", "S -2.44 3.41 1.61", "S -2.37 3.34 -1.52", "Mo -3.83 0.00 0.02", "S -2.06 0.00 1.69", "S -1.85 0.00 -1.36", "Mo 1.18 4.12 0.03", "S 3.72 1.49 1.65", "S 3.64 1.44 -1.60", "Mo 1.18 -4.12 0.03", "Mo 2.00 -1.24 0.09", "S 0.51 -2.33 1.74", "S 0.54 -2.32 -1.46", "S 3.72 -1.49 1.65", "S 3.64 -1.43 -1.60"], "deepest_minimum": ["Ir 0.22 0.00 1.21", "Mo 2.01 1.26 0.07", "S 0.51 2.31 1.75", "S 0.53 2.34 -1.47", "S -2.44 -3.42 1.62", "S -2.37 -3.35 -1.53", "S -4.87 -1.46 1.61", "S -4.81 -1.44 -1.61", "Mo -1.32 -1.95 0.13", "S -4.81 1.44 -1.60", "Mo -1.32 1.95 0.13", "S -2.44 3.42 1.62", "S -2.37 3.35 -1.53", "Mo -3.82 0.00 0.03", "S -2.07 0.00 1.74", "S -1.86 0.00 -1.35", "Mo 1.18 4.11 0.05", "S 3.72 1.49 1.63", "S 3.65 1.43 -1.62", "Mo 1.18 -4.11 0.04", "Mo 2.01 -1.26 0.07", "S 0.51 -2.31 1.74", "S 0.53 -2.34 -1.47", "S 3.72 -1.49 1.63", "S 3.65 -1.43 -1.62"], "top_of_the_path": ["Ir -0.39 -0.06 -0.52", "Mo 1.77 1.15 -0.12", "S 0.44 2.44 1.44", "S 0.45 2.50 -1.67", "S -2.31 -3.51 1.61", "S -2.24 -3.53 -1.53", "S -4.65 -1.38 1.49", "S -4.69 -1.45 -1.67", "Mo -0.92 -2.34 0.06", "S -4.94 1.56 -1.70", "Mo -1.46 2.33 -0.15", "S -2.54 3.59 1.53", "S -2.58 3.71 -1.69", "Mo -3.76 0.16 -0.17", "S -1.81 0.36 1.24", "S -2.07 0.66 -1.88", "Mo 1.11 4.18 -0.06", "S 3.46 1.39 1.55", "S 3.54 1.41 -1.66", "Mo 1.32 -4.32 0.07", "Mo 1.88 -1.39 -0.01", "S 0.73 -2.63 1.70", "S 0.70 -2.69 -1.60", "S 3.63 -1.51 1.59", "S 3.62 -1.55 -1.61"]}, "run_times": ["relaxation with r²SCAN+rVV10 in our DFT code (3 atoms): 6 s on 8 vCPUs (AMD EPYC).", "starting structures, relaxed by the learned potential PET-MAD-S 1.6 (120 atoms): 82 s on 4 vCPUs (AMD EPYC).", "relaxation with r²SCAN+rVV10 in our DFT code (120 atoms): 46 s on 16 vCPUs (AMD EPYC).", "r²SCAN+rVV10 relaxations in our DFT code, with searches for lower electronic states, 6 runs (120 to 121 atoms): 256 to 1,395 s each on 16 vCPUs (AMD EPYC, Intel Xeon).", "a search for resting places and paths, by the learned potential PET-MAD-S 1.6 (121 atoms): 1,623 s on 8 vCPUs (AMD EPYC).", "r²SCAN+rVV10 climbing elastic band in our DFT code, with a search for lower electronic states at its top (121 atoms): 4,567 s on 16 vCPUs (AMD EPYC).", "single points in our DFT code, with searches for lower electronic states, by r²SCAN+rVV10, rev-vdW-DF2, RPBE, 4 runs (120 to 121 atoms): 1,254 to 5,939 s each on 32 vCPUs (AMD EPYC, Intel Xeon).", "HSE06+rVV10 single point in our DFT code, started from r²SCAN+rVV10's, with searches for lower electronic states, 5 runs (1 to 121 atoms): 32 to 269 s each on one H200.", "single points in our DFT code, with searches for lower electronic states, by r²SCAN+rVV10 (120 atoms): 613 s on 16 vCPUs (AMD EPYC).", "single points in our DFT code, with searches for lower electronic states, by r²SCAN+rVV10, rev-vdW-DF2, RPBE (1 atoms): 139 s on 16 vCPUs (AMD EPYC).", "r²SCAN+rVV10 relaxation of the solid metal in our DFT code (1 atoms): 9 s on 8 vCPUs (AMD EPYC)."]}